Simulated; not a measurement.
{"series": "β-Hydride elimination from NMe2 in Sn(NMe2)Z3, in the gas", "what_changes": "the ligand Z, which stays", "about": "These values are gathered from the members' own records, and the series may have further members that aren't given here. A pair of members is compared in the methods that have both. The methods disagree on it if two put it in opposite orders, each by more than any stated margin, and it's otherwise too close to tell if one is within that margin. Signs are counted likewise. A percentage is null where the mean size is within the margin. Agreement between methods doesn't show that they're right.", "quantities": [{"quantity": "the reaction's enthalpy at 298 K, in kJ/mol", "methods_and_checks": ["Single points, in Gaussian bases, on PBE0-D3(BJ) structures, with shared vibrational and spin–orbit terms. CCSD(T) is in a triple-zeta basis, with MP2's correction to quadruple zeta. A member may never have been made. The check that follows covers only the members that are marked as within it. On 16 measured enthalpies of reductive elimination (of H2, CH4, SiH4 or a halogen, mostly from groups 13 and 14), ωB97M-V is off by a mean of 11 kJ/mol (3.7%), and passes the marks that were set beforehand."], "members": [{"member": "SnH3(NMe2) (Z = H)", "ωB97M-V": 77.0, "PBE0-D3(BJ)": 86.1, "r²SCAN-D4": 80.0, "ωB97M(2)": 79.6, "CCSD(T)": 76.9}, {"member": "SnMe3(NMe2) (Z = Me)", "ωB97M-V": 90.5, "PBE0-D3(BJ)": 98.7, "r²SCAN-D4": 93.2, "ωB97M(2)": 92.7, "CCSD(T)": 90.6}, {"member": "SnCl3(NMe2) (Z = Cl)", "ωB97M-V": 96.8, "PBE0-D3(BJ)": 106.9, "r²SCAN-D4": 102.4, "ωB97M(2)": 101.8, "CCSD(T)": 99.1}, {"member": "Sn(NMe2)4 (Z = NMe2, dimethylamido)", "ωB97M-V": 96.0, "PBE0-D3(BJ)": 102.9, "r²SCAN-D4": 96.9, "ωB97M(2)": 98.5, "CCSD(T)": 97.2}], "agreement": {"margin": 4.0, "all methods": {"on_each_member's_sign": {"agree": 4, "disagree": 0}, "on_each_pair's_order": {"agree": 4, "disagree": 0, "too_close_to_tell": 2}}, "PBE0-D3(BJ) against ωB97M-V": {"on_each_member's_sign": {"agree": 4, "disagree": 0}, "on_each_pair's_order": {"agree": 5, "disagree": 0, "too_close_to_tell": 1}, "mean_difference": 8.58, "mean_absolute_difference_as_percent_of_the_mean_size": 9.5, "mean_absolute_difference_in_changes_between_members_as_percent_of_their_mean_size": 16.2}, "r²SCAN-D4 against ωB97M-V": {"on_each_member's_sign": {"agree": 4, "disagree": 0}, "on_each_pair's_order": {"agree": 4, "disagree": 0, "too_close_to_tell": 2}, "mean_difference": 3.05, "mean_absolute_difference_as_percent_of_the_mean_size": 3.4, "mean_absolute_difference_in_changes_between_members_as_percent_of_their_mean_size": 22.2}, "ωB97M(2) against ωB97M-V": {"on_each_member's_sign": {"agree": 4, "disagree": 0}, "on_each_pair's_order": {"agree": 5, "disagree": 0, "too_close_to_tell": 1}, "mean_difference": 3.07, "mean_absolute_difference_as_percent_of_the_mean_size": 3.4, "mean_absolute_difference_in_changes_between_members_as_percent_of_their_mean_size": 13.1}, "CCSD(T) against ωB97M-V": {"on_each_member's_sign": {"agree": 4, "disagree": 0}, "on_each_pair's_order": {"agree": 5, "disagree": 0, "too_close_to_tell": 1}, "mean_difference": 0.875, "mean_absolute_difference_as_percent_of_the_mean_size": 1.0, "mean_absolute_difference_in_changes_between_members_as_percent_of_their_mean_size": 12.8}}}, {"quantity": "the saddle point's enthalpy over the separate reactants at 298 K, in kJ/mol", "methods_and_checks": ["Single points, in Gaussian bases, on PBE0-D3(BJ) structures, with shared vibrational and spin–orbit terms. CCSD(T) is in a triple-zeta basis, with MP2's correction to quadruple zeta. A member may never have been made. The check that follows covers only the members that are marked as within it. A check on 9 measured activation energies (of β-hydride elimination from alkyls of B, Al and Ga, and of the decay of SiH4, Si2H6 and GeH4) missed its marks, as only 5 gave a saddle in PBE0. With ωB97M-V added for such saddles, 9 of the same cases give one, and ωB97M-V is off by a mean of 10 kJ/mol (6.3%), and most on Si2H6, whose saddle lies under its products. Its changes between like molecules are 83% off, and too few are clear for a verdict."], "members": [{"member": "SnH3(NMe2) (Z = H)", "ωB97M-V": 262.8, "PBE0-D3(BJ)": 253.8, "r²SCAN-D4": 243.7, "ωB97M(2)": 268.4, "CCSD(T)": 266.3}, {"member": "SnMe3(NMe2) (Z = Me)", "ωB97M-V": 253.6, "PBE0-D3(BJ)": 245.6, "r²SCAN-D4": 232.5, "ωB97M(2)": 258.3, "CCSD(T)": 256.8}, {"member": "SnCl3(NMe2) (Z = Cl)", "ωB97M-V": 246.2, "PBE0-D3(BJ)": 239.1, "r²SCAN-D4": 226.2, "ωB97M(2)": 250.6, "CCSD(T)": 249.9}, {"member": "Sn(NMe2)4 (Z = NMe2, dimethylamido)", "ωB97M-V": 230.5, "PBE0-D3(BJ)": 222.5, "r²SCAN-D4": 204.6, "ωB97M(2)": 232.5, "CCSD(T)": 231.7}], "agreement": {"margin": 4.0, "all methods": {"on_each_member's_sign": {"agree": 4, "disagree": 0}, "on_each_pair's_order": {"agree": 6, "disagree": 0}}, "PBE0-D3(BJ) against ωB97M-V": {"on_each_member's_sign": {"agree": 4, "disagree": 0}, "on_each_pair's_order": {"agree": 6, "disagree": 0}, "mean_difference": -8.02, "mean_absolute_difference_as_percent_of_the_mean_size": 3.2, "mean_absolute_difference_in_changes_between_members_as_percent_of_their_mean_size": 5.5}, "r²SCAN-D4 against ωB97M-V": {"on_each_member's_sign": {"agree": 4, "disagree": 0}, "on_each_pair's_order": {"agree": 6, "disagree": 0}, "mean_difference": -21.5, "mean_absolute_difference_as_percent_of_the_mean_size": 8.7, "mean_absolute_difference_in_changes_between_members_as_percent_of_their_mean_size": 20.6}, "ωB97M(2) against ωB97M-V": {"on_each_member's_sign": {"agree": 4, "disagree": 0}, "on_each_pair's_order": {"agree": 6, "disagree": 0}, "mean_difference": 4.17, "mean_absolute_difference_as_percent_of_the_mean_size": 1.7, "mean_absolute_difference_in_changes_between_members_as_percent_of_their_mean_size": 10.6}, "CCSD(T) against ωB97M-V": {"on_each_member's_sign": {"agree": 4, "disagree": 0}, "on_each_pair's_order": {"agree": 6, "disagree": 0}, "mean_difference": 2.9, "mean_absolute_difference_as_percent_of_the_mean_size": 1.2, "mean_absolute_difference_in_changes_between_members_as_percent_of_their_mean_size": 7.5}}}]}